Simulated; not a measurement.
{"formula": "Ti4Mn3Ga", "space_group": "Pmmm", "property": "plasma frequency and Fermi velocity", "method": {"name": "r²SCAN", "program": "The DFT code and BoltzTraP2 26.3.1", "known_error": "In our tests on 28 metals, its plasma frequencies missed the measured ones by 13% in the median and were mostly too high, most of all in the magnets Fe and FeSn, at 1.7 and 2.6 times the measured."}, "notes": ["BoltzTraP2 interpolated the bands from 1980 irreducible k-points. The sums over the Fermi surface are at 300 K, without spin–orbit coupling. The plasma frequency is Drude's, unscreened. All electrons are taken to have one mean free path λ, which isn't calculated. Correlations that make electrons heavier are left out.", "These are the figures of the magnetic order that is given, and can change much with that order.", "The remaining notes are on the crystal's structure and ground state.", "r²SCAN can give a metal moments that are too large, or that the real one lacks, and can choose the wrong order."], "caution": "The crystal's structure or ground state is in some doubt; see the notes after the results.", "structure": {"cell": {"a": 3.09, "b": 4.403, "c": 8.497}, "sites": [["Ti", "1a", 0, 0, 0], ["Ti", "1c", 0, 0, 0.5], ["Ti", "2r", 0, 0.5, 0.2354], ["Mn", "1f", 0.5, 0.5, 0], ["Mn", "2s", 0.5, 0, 0.2496], ["Ga", "1h", 0.5, 0.5, 0.5]], "relaxed_in": "r²SCAN", "starting_structure": "a calculated one from the Alexandria database"}, "values": {"plasma_frequency_eV": 3.75, "rms_fermi_velocity_1e5_m_per_s": 3.18, "resistivity_times_mean_free_path_1e-16_ohm_m2": 12.1, "lowest_plasma_frequency_eV": 3.0, "highest_plasma_frequency_eV": 4.53, "resistivity_times_mean_free_path_along_best_axis_1e-16_ohm_m2": 8.23, "resistivity_times_mean_free_path_along_worst_axis_1e-16_ohm_m2": 18.1, "spin_polarisation_of_current_percent": -1}, "ground_state": {"method": "r²SCAN", "program": "dft", "energy_above_hull_meV_per_atom": 34, "magnetic_order": "ferrimagnetic", "kind_of_order_is_decided_in_this_method": false}, "notes_on_the_results": {"notes": ["The plasma frequency is 4.53 eV along a, 3.57 along b and 3.00 along c, with a root mean square of 3.75.", "The resistivity times λ is 8.23 × 10⁻¹⁶ Ω m² along a, 14.1 along b and 18.1 along c, with a harmonic mean of 12.1.", "The mean plasma frequency is 2.64 eV for the majority spin and 2.67 eV for the minority spin, which add in squares. In these sums the two spins have 0.19 and 0.58 states per eV and atom, with root-mean-square velocities of 4.48 and 2.61 × 10⁵ m/s. With one relaxation time, the current's spin polarisation is 1%, in favour of the minority spin.", "The remaining notes are on the crystal's structure and ground state.", "Another structure of this formula, one built by analogy with a form of Ti₄Mn₃Fe, in space group P4/mmm, lies 27 meV per atom below the crystal.", "The magnetic order is undecided, since the lowest states are too close to rank with confidence."]}, "run_times": {"this_property": ["r²SCAN single point with band energies, 9 runs (8 atoms, 704 k-points, spin-polarised): from 15 s (bands at 120 k-points) to 27 s (bands at 660 k-points) on 16 vCPUs, summing to 3.4 min.", "BoltzTraP2, band interpolation and Boltzmann transport, 4 runs (8 atoms): from 7 s (17 bands, 120 irreducible k-points) to 27 s (18 bands, 1,980 irreducible k-points) on 4 vCPUs (Intel Xeon), summing to 53 s.", "Together these used 57 vCPU-minutes."]}}